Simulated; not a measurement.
{"step": "H2* + I* → HI* + H*", "face": "ε-TaN(10-11)", "about": "Part of a network of reactions for the thermal atomic layer deposition of TaN on itself. The slab was cut from the crystal at rev-vdW-DF2's lattice (a = 5.210, c = 2.913 Å), and is 9.2 Å thick, with its lowest 58% of atoms held and N outermost. In rev-vdW-DF2 it had the lowest surface energy of 12 endings with the film's own formula, of 4 low-index faces that aren't polar, each in its smallest cell. In rev-vdW-DF2's tests of this slab with Cl, CO and an adatom, a finer k-mesh than the energies' moved an energy of adsorption by up to 0.02 eV (0.7%), a wider cell (where the site was the same) by 0.006 eV (0.3%), and more held layers by 0.03 eV (1.1%), where the percentages are of those energies' mean size. Vibrations are taken on a rigid slab, so by the reduced mass the stretch of a bond to one of its N, other than H's, can be a quarter or more too low. The film is taken to be this form of the crystal, though it may grow in another, or be amorphous.", "method": "Plane-wave PAW DFT in our DFT code. rev-vdW-DF2 made the structures and vibrations, from starts that learned potentials proposed, and r²SCAN+rVV10, optB88-vdW and RPBE are single points on those structures. optB88-vdW is close kin to rev-vdW-DF2, so their agreement shows little, and RPBE has no dispersion, so it binds large fragments too weakly. A star marks what is adsorbed. Each fragment is alone in its cell on a clean face, where a film that grows is crowded and rough. Energies are electronic, with no zero-point energy unless they say so. The slab is Ta48N48, with its lowest 56 atoms held, in a cell of 1.12 nm² by 25 Å, with a dipole correction. Its k-mesh is 2×2 shifted for structures and 3×3 shifted for energies, which are extrapolated from a Gaussian smearing of 0.2 eV. Each energy had a search for lower electronic states. rev-vdW-DF2's also tested for a magnet, and the other methods have spin only where it found one. Reactants and products are each at their lowest found, and apart, from runs that aren't among those timed here. For a metal complex that any cycle doses, a whole silane, H2, O2, O3 and N2O, that is only among the forms in which it lands from the gas.", "search": "The learned potential PET-MAD began 36 scans and 80 guesses with the bonds half made, and refined the lowest.", "known_errors": ["Against 9 binding energies of H, O and small molecules on Ru, Rh and Ir, derived from measurements, the mean absolute error was 0.33 eV (29% of the mean size) in rev-vdW-DF2, 0.49 (43%) in r²SCAN+rVV10, 0.33 (29%) in optB88-vdW and 0.29 (25%) in RPBE. In rev-vdW-DF2, all of them were too strong. RPBE's error is mostly that of NH₃ and two alkanes, which it binds too weakly or not at all. In rev-vdW-DF2, 7 differences between them of over 0.2 eV (0.61 on average) were 25% off, and 100% had the right sign. So rev-vdW-DF2 missed our pass mark (0.2 eV and 25%, with differences under 50% off and 85% right in sign). Trends between faces are barely tested. No measured case had a halogen, a precursor or a large ligand, or was on Mo or a compound.", "A random 162 steps were searched again on PET-MAD alone, about three times as hard and from another seed. In rev-vdW-DF2 its top was over 0.1 eV lower (about 14% of a typical barrier) in 24, and that much higher in 11. Only 10 of the lower ones were converged saddles that lead to the products, and those were at most 0.5 eV lower.", "As a test of the program alone, VASP made r²SCAN+rVV10 single points on the same structures for 1099 steps of smaller fragments without spin. Its barriers differed from our DFT code's by a mean 0.004 eV (0.6% of their mean size), and by at most 0.03."], "outcome": "Its barrier is unknown, which doesn't show that the step is slow. The search with the potential found no path from these reactants to these products.", "notes": ["H2* has no energy, as it relaxed to 2 H*."], "run_times": ["a search for a fragment's poses with the learned potential PET-MAD (98 atoms): 335 s on 16 vCPUs (AMD EPYC).", "a search for a step's saddles with the learned potential PET-MAD (99 atoms): 3,229 s on 16 vCPUs (AMD EPYC)."]}